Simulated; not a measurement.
{"formula": "Rb3YbF6", "space_group": "P2_1/c", "property": "magnetic ordering temperature, exchange couplings and magnons", "method": {"name": "r²SCAN fit to collinear orders' energies, with a classical Monte Carlo", "program": "The DFT code and UppASD 6.0.2", "known_error": "Our tests had too few crystals with such spins to give its error."}, "notes": ["These values belong to the calculated collinear order, which may well not be the real one, and another order would have others.", "The couplings are from the energies of collinear orders, with the relaxed crystal held. 15 runs were made, in cells of up to 40 atoms. The k-meshes have 12 to 24 points.", "The remaining notes are on the crystal's structure and ground state.", "r²SCAN binds trivalent Yb too weakly, by about 0.6 eV for each Yb atom beyond its usual error, and divalent YbCl₂ by 0.4, in our tests against measurement. It also puts Yb's filled 4f levels too high, which narrows the gap of a compound of divalent Yb or closes it.", "Beside the open 4f shell of trivalent Ce, Eu or Yb, the gap in r²SCAN usually opens at the 4f levels, and was 4 to 8 times too narrow in our tests on five oxides.", "With spin–orbit coupling a gap in r²SCAN is usually too narrow, so it needn't be nearer the real one than the gap without.", "r²SCAN can choose the wrong magnetic order, or give one to a crystal that really has none."], "caution": "Some of these results are doubtful; see the notes after them.", "structure": {"cell": {"a": 6.54, "b": 6.781, "c": 11.243, "beta": 124.7}, "sites": [["Rb", "2a", 0, 0, 0], ["Rb", "4e", 0.2287, 0.0492, 0.7459], ["Yb", "2d", 0.5, 0, 0.5], ["F", "4e", 0.1911, 0.1764, 0.4538], ["F", "4e", 0.2616, 0.7457, 0.432], ["F", "4e", 0.3906, 0.0554, 0.2836]], "relaxed_in": "r²SCAN", "starting_structure": "a guess, made by putting other elements into another crystal's structure, and relaxing or resizing it with learned potentials"}, "values": {"curie_temperature_K": null}, "ground_state": {"method": "r²SCAN", "program": "dft", "energy_above_hull_meV_per_atom": 0, "magnetic_order": "ferromagnetic", "kind_of_order_is_decided_in_this_method": false}, "notes_on_the_results": {"notes": ["The fit is too poor for any of the figures below to be given as a value. Such a misfit comes from couplings of more than two spins, from orbitals that are filled differently in different orders, or from longer couplings than could be fitted.", "They are fitted to E = −Σ J e·e over pairs of unit vectors, so a positive J favours parallel spins. There are 5 couplings, out to 9.2 Å, which take in those of longer bonds. Of the couplings, 2 are too small to tell from none, and taken as none. The fit misses the energies by 0.00 meV per spin, where those energies span 0.00 meV per spin. The spins are Yb 1.0 μB, by the orders' net moments. Spin–orbit coupling is left out, and the functional describes the f moments of Yb badly, so what follows may be far from the truth.", "No coupling reaches 0.01 meV, so its spins are as good as free, and there are no values.", "The remaining notes are on the crystal's structure and ground state.", "The magnetic order is undecided, since the lowest states are too close to rank with confidence."]}, "run_times": {"this_property": ["r²SCAN single point, 14 runs (spin-polarised): from 8 s (20 atoms, 24 k-points) to 47 s (40 atoms, 12 k-points) on 16 vCPUs, summing to 5.7 min.", "r²SCAN single point (20 atoms, 24 k-points, spin-polarised): 42 s on 4 vCPUs (Intel Xeon).", "Together these used 94 vCPU-minutes."]}}